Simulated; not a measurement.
{"formula": "Ba6Fe8S15", "space_group": "I4/m", "property": "a calculation that gave no result", "of": {"calculation": "the phonons' Boltzmann equation", "settings": {"functional": "r2SCAN", "temperature": 300, "grain": 100}}, "method": {"name": "the phonons' Boltzmann equation, for the crystal as relaxed in r²SCAN", "program": "dft"}, "notes": ["The remaining notes are on the crystal's structure and ground state.", "r²SCAN's large moments can open a gap in a chalcogenide or pnictide of Fe, Co or Ni that is really a metal, as FeSe is, though a real gap may also be over twice as wide.", "r²SCAN can choose the wrong magnetic order, or give one to a crystal that really has none."], "caution": "Some of these results are doubtful; see the notes after them.", "structure": {"cell": {"a": 11.55, "c": 10.15}, "sites": [["Ba", "4e", 0, 0, 0.3044], ["Ba", "8h", 0.1266, 0.2516, 0], ["Fe", "16i", 0.0636, 0.3452, 0.3703], ["S", "2a", 0, 0, 0], ["S", "4c", 0, 0.5, 0], ["S", "8h", 0.3065, 0.6105, 0], ["S", "16i", 0.078, 0.7233, 0.2304]], "relaxed_in": "r²SCAN", "starting_structure": "a measured one from the Crystallography Open Database"}, "ground_state": {"method": "r²SCAN", "program": "dft", "energy_above_hull_meV_per_atom": 14, "magnetic_order": "antiferromagnetic"}, "notes_on_the_results": {"notes": ["Those differ slightly, which adds to the error of any difference between the runs, and can by itself fail a check.", "The conductivity isn't settled, since the fitted force constants miss the harmonic forces by 57.6%, where the limit is 5%. That is a failure of the fit, which in a magnet or a metal can come of the electrons changing their state as the atoms move."]}, "run_times": {"this_calculation": ["Drawing of randomly displaced supercells: 5 s on 4 vCPUs (AMD EPYC).", "r²SCAN single point, 26 runs (spin-polarised): from 3.5 min (174 atoms, 6 k-points) to 14 min (290 atoms, 4 k-points) on 16 vCPUs (AMD EPYC), summing to 3.6 h.", "r²SCAN single point, 4 runs (spin-polarised): from 5.6 min (174 atoms, 18 k-points) to 13 min (290 atoms, 12 k-points) on 32 vCPUs (AMD EPYC), summing to 37 min.", "PBEsol+U single point (58 atoms, 8 k-points, spin-polarised): 76 s on 16 vCPUs (AMD EPYC).", "PBEsol+U search for the lowest filling of the orbitals, 2 runs (58 atoms, 2 k-points, spin-polarised, light settings): 3.0 to 6.7 min each on 16 vCPUs (AMD EPYC).", "PBEsol+U single point, 4 runs (58 atoms, spin-polarised): from 19 s (8 k-points) to 1.8 min (32 k-points) on 16 vCPUs (AMD EPYC), summing to 3.0 min.", "PBEsol+U relaxation, 4 runs (58 atoms, spin-polarised): from 91 s (16 k-points, 6 steps) to 3.3 min (3×3×3 k-mesh, 10 steps) on 16 vCPUs (AMD EPYC), summing to 8.7 min.", "PBEsol+U single point with band energies, 3 runs (58 atoms, 36 k-points, spin-polarised): from 78 s (bands at 17 k-points) to 3.0 min (bands at 77 k-points) on 16 vCPUs (AMD EPYC), summing to 6.3 min.", "PBEsol+U DFPT permittivity and Born charges with their ground state (58 atoms, 16 k-points, further k-points of its own for the field's response, spin-polarised): 57 min on 16 vCPUs (AMD EPYC).", "phono3py, harmonic phonons, after a fit of force constants to given forces (29 atoms, 250 q-points): 2.1 min on 16 vCPUs (AMD EPYC).", "Together these used 101 vCPU-hours."]}}